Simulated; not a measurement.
{"formula": "Er5Si3", "space_group": "P6_3/mcm", "property": "optical response and colour of a metal", "method": {"name": "r²SCAN", "program": "our DFT code", "known_error": "In our tests on 21 metals, its reflectance near 633 nm missed the measured one by 4 percentage points in the median, but by 19 to 28 in copper, TiN and AuAl₂, and in an earlier test by 38 in VN."}, "notes": ["The spectrum is that of independent particles, without local fields or spin–orbit coupling. The free electrons' damping isn't calculated, but taken as 0.1 eV. The transitions between bands are smeared by 0.1 eV, and their lifetimes, which would smooth peaks and dips, are left out.", "A reflectance is a flat surface's at normal incidence, and the colour is that of its mirror reflection in daylight. They and ε are means over polarisations. The film is free-standing and has that mean ε, and the sunlight is AM1.5G. The sphere is far smaller than the wavelength, and a value for a range is a mean over photon energy. The dip is the lowest clear local minimum from 390 to 750 nm, and its place is only rough.", "The 4f electrons of Er are held in the core, so every transition from or to them is missing.", "The lowest plasmon is taken as the first energy at which ε₁ rises through zero with an ε₂ under 2, or under 5 if that zero is sharp. The strongest peak of energy loss can lie far higher. Over 8 eV ε₁ often grazes zero, so the plasmon can be many eV wide, and another zero could have counted. Its energy hasn't been tested against measurement.", "The remaining notes are on the crystal's structure and ground state.", "Er is calculated as trivalent, with its 4f electrons held in the core, so their moment and levels are left out. Its PAW file is pslibrary's, regenerated with an added f projector that was set by agreement with VASP."], "values": {"unscreened_plasma_energy_of_free_electrons_eV": 1.96, "polarisation_of_plasmon_and_onset": "none, as they are those of the mean ε", "lowest_plasmon_eV": 14.91, "interband_onset_eV": null, "reflectance_percent": {"450 nm": 49, "550 nm": 46, "633 nm": 50, "650 nm": 50}, "permittivity_at_633_nm": {"ε1": 3.6, "ε2": 19}, "dip_in_reflectance": {"wavelength_nm": 520, "reflectance_percent": 45}, "interband_ε2": {"0.5 eV": 26, "0.75 eV": 22, "1 eV": 17, "1.25 eV": 18, "1.5 eV": 19, "2 eV": 18, "3 eV": 12, "5 eV": 9.0}, "colour_CIELAB": {"L*": 74, "a*": 4, "b*": -2, "C*": 4}, "sunlight_absorbed_by_an_opaque_piece_percent": 51, "daylight_through_a_10_nm_film_percent": 28, "width_of_hyperbolic_range_eV": 0.0, "absorption_of_a_small_sphere_in_water_um2_per_um3": {"400 to 700 nm": 15, "700 to 1350 nm": 4.8}, "mean_interband_ε2_from_800_to_2500_nm": 19}, "structure": {"cell": {"a": 8.33, "c": 6.264}, "sites": [["Er", "4d", "1/3", "2/3", 0], ["Er", "6g", 0.2427, 0, 0.25], ["Si", "6g", 0.6059, 0, 0.25]], "relaxed_in": "r²SCAN", "starting_structure": "a calculated one from the Materials Project"}, "ground_state": {"method": "r²SCAN", "program": "our DFT code", "energy_above_hull_meV_per_atom": 0, "magnetic_order_without_4f_moments": "none"}, "notes_on_the_results": {"notes": ["The free electrons' plasma energy is 1.96 eV (1.9 across c and 2.0 along c). The mean ε₁ first rises through zero at 0.53 eV, but with an ε₂ of 26 that is too damped to count as a plasmon. The lowest zero that is sharp, or has little loss, is the plasmon at 14.91 eV.", "Up to 8 eV, the mean ε₂ of the transitions between bands has local peaks of 23 at 1.7 eV and 9.3 at 5.1 eV. It is already over 1 at 0.3 eV, the lowest energy that is looked at, so no onset is given. A clear window, in which it stays under 1 just above the plasmon, is looked for only where the plasmon lies under 5 eV.", "At 633 nm, depending on the polarisation, it reflects 49% across c and 52% along c, a contrast of 3 points.", "Between 0.5 and 5 eV, a small sphere of it in water absorbs with its most prominent peak at 4.44 eV, where its cross-section for each volume is 55 μm² per μm³ and ε is −0.44 + 6.4i for the polarisation that absorbs most. The sphere's plasmon needs ε₁ near −3.5 and a small ε₂.", "From 3.53 eV to 4.26 eV, ε₁ is negative for one polarisation and positive for another, and that is the widest of several such stretches. But to count as hyperbolic it has to be larger in size than ε₂ in both, and no such range is 0.05 eV wide. Within that stretch it comes nearest at 4.02 eV, where ε is 2.9 + 9.4i across c and −2.6 + 8.6i along c."]}, "run_times": {"this_property": ["Our DFT code, r²SCAN single point with independent-particle optics (16 atoms, 189 k-points, 155 empty bands): 29 min on 4 vCPUs (AMD EPYC)."]}}